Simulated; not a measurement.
{"formula": "Cr7TiO12", "space_group": "P1", "property": "refractive index and optical absorption", "method": {"name": "r²SCAN+U by independent particles, moved to HSE06's gap, without excitons, local fields, phonons or spin–orbit coupling", "program": "dft", "known_error": "We have no test on magnets, and in our tests on 54 other crystals with direct gaps over 1.2 eV, it missed the refractive index measured below the gap by 3% on average."}, "notes": ["In a magnet one shift for all transitions is crude, and those within an ion's own shell, which colour many such crystals, are missing.", "HSE06 can hold up moments and open a false gap in a compound that is really a metal, as many with one d electron or a mixed valence are.", "The onsets share the error of HSE06's gap. In our tests on 44 magnetic insulators of 3d metals, HSE06 missed the measured gap, mostly an edge of absorption, by 0.7 eV on average, and was usually too wide.", "Coordinates of k are in the reciprocal axes of the conventional cell.", "The remaining notes are on the crystal's structure and ground state.", "In our tests on oxides, the gap in r²SCAN with a U missed measured ones by 0.5 eV on average, and was about as often too wide as too narrow.", "r²SCAN+U can choose the wrong magnetic order, or give one to a crystal that really has none."], "caution": "The crystal's structure or ground state is in some doubt; see the notes after the results.", "structure": {"cell": {"a": 4.989, "b": 5.392, "c": 7.365, "alpha": 96.07, "beta": 90.32, "gamma": 89.75}, "sites": [["Cr", "1a", 0, 0, 0], ["Cr", "1a", -0.0031, 0.0021, 0.5013], ["Cr", "1a", -0.0023, 0.3894, 0.8035], ["Cr", "1a", 0.4969, 0.8925, 0.3081], ["Cr", "1a", 0.4992, 0.8928, 0.8061], ["Cr", "1a", 0.4969, 0.5022, 0.5052], ["Cr", "1a", 0.4992, 0.5024, 0.9975], ["Ti", "1a", -0.0061, 0.3968, 0.2977], ["O", "1a", 0.1597, 0.3455, 0.0487], ["O", "1a", 0.1511, 0.0426, 0.7494], ["O", "1a", 0.1974, 0.7013, 0.4055], ["O", "1a", 0.3021, 0.1981, 0.4046], ["O", "1a", 0.3452, 0.5451, 0.7507], ["O", "1a", 0.3472, 0.8487, 0.0558], ["O", "1a", 0.652, 0.8481, 0.5572], ["O", "1a", 0.6459, 0.543, 0.2518], ["O", "1a", 0.6945, 0.1965, 0.9031], ["O", "1a", 0.8049, 0.6957, 0.903], ["O", "1a", 0.8412, 0.3464, 0.5589], ["O", "1a", 0.8473, 0.0327, 0.2482]], "relaxed_in": "r²SCAN+U (U = 1 eV on Cr and 1.4 eV on Ti)", "starting_structure": "a calculated one from the Materials Project"}, "values": {"refractive_index_at_long_wavelengths": 2.35, "electronic_permittivity": 5.52, "refractive_index_at_589_nm": 2.61, "refractive_index_at_589_nm_by_polarisation": {"at 38° from a": 2.45, "at 5° from c": 2.62, "at 38° from b": 2.75}, "birefringence_at_long_wavelengths": 0.072, "birefringence_at_589_nm": 0.296, "abbe_number": null, "onset_of_direct_absorption_at_1_per_μm_eV": 2.08, "onset_above_band_gap_eV": 0.09, "onset_of_direct_absorption_at_10_per_μm_eV": 4.12, "direct_absorption_at_589_nm_per_μm": 1.6, "efficiency_of_an_ideal_solar_cell_0.5_μm_thick_by_direct_absorption_percent": 20.1}, "ground_state": {"method": "r²SCAN+U", "program": "dft", "energy_above_hull_meV_per_atom": 11, "magnetic_order": "ferrimagnetic"}, "notes_on_the_results": {"notes": ["Every transition is moved up by 0.93 eV, which makes the least direct gap 2.03 eV, as in HSE06. The band gap in HSE06 is 1.99 eV, and without phonons nothing is absorbed between the two.", "The transition across r²SCAN+U's least direct gap, at a point near k = (0.36, 0.2, 0.09), is weak: its Kane energy 2|p|²/m is 0.02 eV, as a mean over polarisations. No transition at that point up to 3.0 eV higher has a mean Kane energy of 1 eV.", "Some polarisation reaches 1 per μm at 2.05 eV, and at 2.27 eV all of them do, a spread of 0.22 eV. The first polarisation lies at 31° from b and the last at 37° from a, 84° apart.", "Up to 9 eV, the mean ε₂, smoothed, has peaks of 1.2 at 2.5 eV, 4.2 at 4.7 eV and 7.9 at 6.8 eV.", "Light of 589 nm lies above the direct gap, so the index there is the real part of a complex one, which we haven't tested and which can change fast with the wavelength. The mean index doesn't rise from 656 nm to 486, where it is 2.49 and 2.43, so it has no Abbe number.", "Sunlight (AM1.5G) offers 14.7 mA/cm² above the band gap of 1.99 eV, of which a film 500 nm thick on a mirror, with no reflection at its front, absorbs 12.9. With only the radiative loss of a perfect absorber with that gap, a film's efficiency would be 20.1%.", "The remaining notes are on the crystal's structure and ground state.", "The lowest calculated mixture of competing phases rests on the fitted energy of Cr, with which that metal's compounds are usually off by 0.1 eV for each of its atoms, and seldom by over 0.3. Alloys and other metal-rich compounds of Cr are left out in r²SCAN+U, and one of them might lower the mixture."]}, "run_times": {"this_property": ["HSE06 single point with band energies (20 atoms, 48 k-points, bands at 7 k-points, spin-polarised): 2.7 min on 16 vCPUs (AMD EPYC).", "r²SCAN+U single point with independent-particle optics, 2 runs (20 atoms, 200 k-points, spin-polarised): 2.6 min (1 k-point for the optics, 65 empty bands) and 18 min (89 empty bands) on 16 vCPUs (AMD EPYC).", "Together these used 6.2 vCPU-hours."]}}